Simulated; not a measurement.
{"material": "amorphous Sc₅₀Ta₅₀ oxide", "nominal_atomic_percent": {"O": 66.67, "Sc": 16.67, "Ta": 16.67}, "how_its_cells_were_made": "The learned potential PET-MAD-S 1.6 cooled 6 melts of about 102 atoms (starting temperature 4100 to 4400 K) at 91 to 96 K/ps, with its pressure corrected to DFT's, to 45% of their starting temperature, and then to 300 K in a few ps. VASP, in r²SCAN+rVV10 without spin, then relaxed each glass's atoms and volume at 0 K. Springs kept the hot anions from pairing. So fast a quench leaves more disorder than a real glass has, and the composition may really crystallise or unmix.", "cell": "Number 5 of 6. One cell's values scatter about the glass's.", "atoms_in_the_cell": {"O": 68, "Sc": 17, "Ta": 17}, "structure": {"method": "A learned potential's quench, last relaxed in r²SCAN+rVV10 by our DFT code.", "cubic_cell_side_angstrom": 10.736, "positions_angstrom": {"O": [[2.34, 3.96, 6.28], [9.17, 10.21, 1.49], [3.4, 8.11, 6.85], [0.09, 1.22, 3.67], [8.48, 7.19, 1.74], [1.15, 9.58, 6.15], [6.02, 5.93, 1.77], [5.05, 6.98, 10.26], [7.48, 7.47, 4.76], [3.17, 8.89, 9.4], [7.12, 2.82, 6.27], [9.37, 4.32, 10.04], [4.19, 5.52, 6.62], [3.3, 6.16, 8.78], [6.36, 9.27, 0.82], [5.57, 9.39, 8.94], [1.44, 2.58, 1.46], [1.52, 6.57, 5.65], [10.7, 7.49, 2.67], [7.45, 1.31, 0.37], [4.19, 0.5, 0.09], [1.27, 7.48, 8.13], [9.07, 9.41, 9.75], [9.99, 2.57, 8.03], [6.67, 5.58, 7.31], [3.33, 0.07, 7.26], [5.19, 3.3, 3.4], [2.21, 7.17, 3.37], [6.26, 8.7, 6.69], [9.5, 2.15, 5.52], [3.39, 8.55, 1.09], [1.13, 10.46, 1.03], [7.24, 7.29, 8.97], [9.29, 8.13, 7.43], [0.68, 7.78, 0.15], [9.87, 9.47, 4.34], [0.15, 4.23, 4.62], [8.0, 1.52, 3.12], [2.49, 4.67, 3.47], [9.52, 6.62, 9.64], [2.22, 2.46, 8.97], [9.02, 5.07, 6.97], [10.05, 1.69, 10.5], [9.6, 6.53, 4.61], [1.18, 5.02, 10.73], [3.2, 1.42, 3.91], [7.41, 9.39, 3.33], [4.81, 1.9, 8.21], [8.27, 4.34, 4.22], [5.74, 0.17, 5.38], [7.1, 5.21, 10.34], [3.75, 3.52, 0.87], [0.27, 5.02, 2.28], [7.29, 0.52, 8.05], [9.26, 0.07, 6.69], [6.16, 3.46, 0.94], [7.51, 3.29, 8.73], [4.55, 2.72, 5.82], [3.33, 5.85, 1.05], [1.95, 9.82, 3.54], [4.58, 8.45, 4.29], [5.58, 0.49, 2.68], [8.62, 3.69, 1.74], [0.67, 9.91, 9.0], [1.16, 1.5, 6.25], [0.84, 4.76, 8.03], [6.05, 5.3, 4.73], [4.89, 4.19, 9.35]], "Sc": [[5.7, 3.63, 7.49], [6.78, 4.37, 2.8], [4.05, 4.49, 4.86], [5.39, 0.11, 7.52], [7.7, 9.2, 8.2], [3.92, 2.33, 9.98], [1.6, 8.62, 2.01], [0.45, 3.37, 9.58], [9.6, 2.91, 3.54], [2.59, 8.42, 4.85], [2.59, 7.09, 10.36], [0.25, 3.46, 6.43], [5.13, 7.09, 8.07], [6.95, 7.31, 0.43], [10.23, 6.2, 0.82], [1.73, 0.91, 2.62], [2.91, 2.1, 7.06]], "Ta": [[7.86, 3.2, 0.07], [6.16, 9.06, 4.83], [4.99, 5.05, 0.32], [10.39, 8.14, 8.88], [4.97, 1.59, 4.13], [10.64, 0.27, 5.41], [8.42, 1.87, 7.22], [8.19, 5.47, 8.72], [7.76, 5.61, 5.49], [0.71, 5.97, 3.94], [2.26, 9.35, 7.77], [8.99, 8.06, 3.49], [7.39, 0.25, 1.96], [2.1, 4.32, 1.6], [2.28, 5.73, 7.24], [4.63, 9.47, 10.7], [10.31, 10.64, 0.01]]}}, "density": {"method": "The volume that VASP's r²SCAN+rVV10 gave after the learned potential's quench.", "known_error": "It was 4% from the measured density (root mean square) in 45 oxide glasses and dense films.", "g_per_cm3": 6.61}, "thermal_conductivity": {"method": "Calculated by the harmonic theory of Allen and Feldman, in r²SCAN+rVV10 without spin, by our plane-wave PAW DFT code. That relaxed the cell's atoms again at its volume, to 0.003 eV/Å, and found its force constants by perturbation theory, at 500 eV and Γ. They were interpolated to 4×4×4 wavevectors, with the long-ranged forces of the Born charges. A mode's diffusivity sums its couplings to the others by the heat flux, and we gave that sum's delta function a Gaussian's standard deviation of 1.1 meV, which is four spacings of the lower half of the modes. The modes have Bose–Einstein statistics, and the structure is frozen at every temperature. Anharmonicity, the long free paths of sound waves, any electrons' heat and a film's interfaces are left out.", "known_error": "It usually reads low, and it failed its check on films. For about 55 bulk oxide glasses at room temperature, it gave a median 0.8 of the measured value, and 0.65 to 1.1 for eight in ten. About a quarter of those were measured as diffusivities, which we multiplied by our own heat capacities. For 19 oxide and nitride films the median was 0.8 too, but that range was 0.5 to 1.6, and it predicted the changes between one laboratory's films no better than assuming none. In–Zn and In–Ga–Zn oxides read 0.45 to 0.75, and no oxide of Hf or Zr could be checked. Other temperatures are nearly unchecked, and the cold values can be much lower still, as Si₃N₄'s was at 100 K.", "at_300_k_w_per_m_k": 0.921, "along_x_y_and_z_at_300_k_w_per_m_k": [0.978, 0.885, 0.902], "by_temperature_w_per_m_k": {"100 K": 0.419, "150 K": 0.607, "200 K": 0.747, "250 K": 0.849, "300 K": 0.921, "400 K": 1.01, "500 K": 1.06, "600 K": 1.1}}, "dielectric_response": {"method": "Perturbation theory in r²SCAN+rVV10 by our DFT code, on a shifted 2×2×2 mesh, with the ions' part from the harmonic modes at Γ. One soft mode can dominate that part in a cell.", "known_error": "These weren't themselves checked against measurements. In 356 oxide cells both constants were a median 2% above those of a method in VASP, whose static constant erred by about 25% against measured oxides. That one was 1.6 to 1.8 times too high for five of nine films with much La or Zr, and only 0.4 to 0.6 of the four highest measured constants, those of Nb₂O₅, SrTa₂O₆, LaLuO₃ and a bismuth borate.", "electronic_dielectric_constant": 4.55, "static_dielectric_constant": 20.1, "mean_born_charges_e": {"O": -2.46, "Sc": 3.97, "Ta": 5.86}}, "run_times": ["r²SCAN+rVV10 relaxation, perturbation theory with a field and Allen–Feldman sums in our DFT code (102 atoms): 537 s on 16 vCPUs (AMD EPYC)."]}